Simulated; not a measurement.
{"material": "amorphous Sn₈₀Si₁₂W₈ oxide", "nominal_atomic_percent": {"O": 67.53, "Si": 3.9, "Sn": 25.97, "W": 2.6}, "how_its_cells_were_made": "The learned potential PET-MAD-S 1.6 cooled 6 melts of about 100 atoms (starting temperature 3300 to 3800 K) at 72 to 83 K/ps, with its pressure corrected to DFT's, to 45% of their starting temperature, and then to 300 K in a few ps. VASP, in r²SCAN+rVV10 without spin, then relaxed each glass's atoms and volume at 0 K. Springs kept the hot anions from pairing. So fast a quench leaves more disorder than a real glass has, and the composition may really crystallise or unmix.", "cell": "Number 5 of 6. One cell's values scatter about the glass's.", "atoms_in_the_cell": {"O": 69, "Si": 4, "Sn": 26, "W": 3}, "structure": {"method": "A learned potential's quench, last relaxed in r²SCAN+rVV10 by our DFT code.", "cubic_cell_side_angstrom": 10.907, "positions_angstrom": {"O": [[4.08, 3.21, 6.41], [0.96, 9.57, 6.18], [7.14, 7.27, 8.23], [4.41, 1.06, 4.78], [3.7, 10.88, 7.18], [2.16, 4.51, 4.18], [4.01, 9.32, 3.96], [2.79, 10.38, 1.75], [5.2, 5.97, 7.5], [5.69, 9.63, 5.79], [10.02, 0.81, 7.88], [7.15, 7.1, 5.63], [7.7, 10.05, 7.82], [7.69, 1.95, 1.92], [2.44, 7.9, 0.54], [9.05, 6.71, 10.18], [1.5, 7.93, 8.47], [2.43, 5.35, 7.15], [7.82, 9.05, 10.58], [4.89, 9.26, 1.06], [7.49, 2.03, 4.45], [9.8, 0.63, 2.15], [10.05, 3.47, 3.3], [8.8, 0.66, 10.58], [9.47, 2.43, 6.13], [2.63, 9.88, 9.56], [9.75, 8.12, 4.36], [8.16, 9.52, 2.15], [3.1, 3.35, 9.51], [5.42, 0.15, 9.72], [4.85, 3.5, 3.85], [0.07, 4.26, 7.57], [9.55, 4.48, 0.78], [2.0, 2.06, 3.15], [9.0, 6.72, 2.05], [6.45, 7.36, 2.97], [0.74, 6.02, 10.11], [9.64, 6.98, 7.63], [3.76, 6.49, 2.16], [0.85, 5.69, 1.74], [6.15, 6.87, 0.13], [10.66, 8.11, 0.81], [1.41, 1.83, 8.31], [1.29, 2.38, 5.74], [9.22, 5.53, 5.31], [6.39, 1.14, 6.67], [8.17, 4.63, 8.55], [1.87, 7.72, 3.75], [7.89, 1.97, 8.49], [7.47, 3.22, 10.64], [5.41, 4.67, 1.32], [0.71, 10.05, 3.5], [10.09, 2.63, 9.78], [10.2, 9.39, 9.42], [7.12, 4.08, 6.09], [2.68, 3.93, 1.1], [6.18, 10.73, 3.36], [0.45, 10.51, 0.4], [5.69, 3.53, 8.71], [7.34, 4.92, 3.49], [0.43, 2.48, 1.24], [2.37, 1.33, 0.14], [8.92, 10.62, 4.98], [3.29, 7.91, 6.22], [3.75, 5.9, 9.73], [4.52, 6.21, 4.81], [0.76, 6.91, 5.84], [4.58, 2.01, 0.61], [4.86, 8.59, 8.16]], "Si": [[7.24, 3.41, 9.02], [5.04, 10.45, 4.46], [3.14, 2.74, 0.06], [9.26, 1.4, 9.22]], "Sn": [[1.13, 0.65, 1.94], [8.02, 5.8, 7.0], [5.59, 10.54, 7.82], [6.69, 8.41, 1.23], [5.4, 6.99, 9.29], [2.53, 5.89, 0.47], [3.04, 2.66, 4.72], [3.33, 8.5, 2.31], [0.97, 3.86, 2.61], [6.19, 2.95, 1.2], [8.38, 0.7, 6.57], [8.64, 8.4, 8.81], [8.24, 6.76, 3.9], [3.97, 4.41, 8.11], [9.39, 2.46, 0.83], [8.66, 3.69, 4.67], [9.47, 9.87, 0.62], [5.83, 2.66, 5.49], [5.35, 5.49, 3.09], [3.87, 10.8, 10.9], [2.62, 9.32, 7.52], [8.09, 0.35, 3.3], [1.07, 8.82, 10.29], [2.52, 6.23, 5.24], [0.62, 6.21, 7.88], [5.27, 7.63, 6.17]], "W": [[0.51, 8.7, 4.66], [0.29, 2.5, 7.22], [10.03, 6.2, 0.62]]}}, "density": {"method": "The volume that VASP's r²SCAN+rVV10 gave after the learned potential's quench.", "known_error": "It was 4% from the measured density (root mean square) in 45 oxide glasses and dense films.", "g_per_cm3": 6.21}, "thermal_conductivity": {"method": "Calculated by the harmonic theory of Allen and Feldman, in r²SCAN+rVV10 without spin, by our plane-wave PAW DFT code. That relaxed the cell's atoms again at its volume, to 0.003 eV/Å, and found its force constants by perturbation theory, at 500 eV and Γ. They were interpolated to 4×4×4 wavevectors, with the long-ranged forces of the Born charges. A mode's diffusivity sums its couplings to the others by the heat flux, and we gave that sum's delta function a Gaussian's standard deviation of 1.1 meV, which is four spacings of the lower half of the modes. The modes have Bose–Einstein statistics, and the structure is frozen at every temperature. Anharmonicity, the long free paths of sound waves, any electrons' heat and a film's interfaces are left out.", "known_error": "It usually reads low, and it failed its check on films. For about 55 bulk oxide glasses at room temperature, it gave a median 0.8 of the measured value, and 0.65 to 1.1 for eight in ten. About a quarter of those were measured as diffusivities, which we multiplied by our own heat capacities. For 19 oxide and nitride films the median was 0.8 too, but that range was 0.5 to 1.6, and it predicted the changes between one laboratory's films no better than assuming none. In–Zn and In–Ga–Zn oxides read 0.45 to 0.75, and no oxide of Hf or Zr could be checked. Other temperatures are nearly unchecked, and the cold values can be much lower still, as Si₃N₄'s was at 100 K.", "at_300_k_w_per_m_k": 0.75, "along_x_y_and_z_at_300_k_w_per_m_k": [0.765, 0.729, 0.756], "by_temperature_w_per_m_k": {"100 K": 0.408, "150 K": 0.546, "200 K": 0.639, "250 K": 0.704, "300 K": 0.75, "400 K": 0.807, "500 K": 0.84, "600 K": 0.859}}, "dielectric_response": {"method": "Perturbation theory in r²SCAN+rVV10 by our DFT code, on a shifted 2×2×2 mesh, with the ions' part from the harmonic modes at Γ. One soft mode can dominate that part in a cell.", "known_error": "These weren't themselves checked against measurements. In 356 oxide cells both constants were a median 2% above those of a method in VASP, whose static constant erred by about 25% against measured oxides. That one was 1.6 to 1.8 times too high for five of nine films with much La or Zr, and only 0.4 to 0.6 of the four highest measured constants, those of Nb₂O₅, SrTa₂O₆, LaLuO₃ and a bismuth borate.", "electronic_dielectric_constant": 4.0, "static_dielectric_constant": 12.5, "mean_born_charges_e": {"O": -2.02, "Si": 3.4, "Sn": 4.23, "W": 5.37}}, "run_times": ["r²SCAN+rVV10 relaxation, perturbation theory with a field and Allen–Feldman sums in our DFT code (102 atoms): 683 s on 16 vCPUs (AMD EPYC)."]}